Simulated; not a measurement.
{"formula": "MgSn2O3", "space_group": "Pnma", "property": "point defect", "of": {"defect": "Al on Mg's site"}, "method": {"name": "HSE06 supercell at one k-point, with the atoms held where r²SCAN left them after a search in PBEsol, and corrected for its size", "program": "VASP 6.6.1, with our DFT code for the band gap and the permittivities, and pydefect 0.10.1 for the correction"}, "notes": ["Charges from +1 to −1 were calculated, in a supercell of 96 atoms whose images lie 9.6 Å apart. There, at one mean-value k-point, away from Γ, VASP relaxed eleven defect structures with PBEsol, and then, with r²SCAN, the best at each charge that the defect held. A relaxation stops, often at its first step in the second functional, once it is predicted to gain under 4 meV more in the first or 8 meV in the second, and that gain is counted. One that runs out of steps may have up to 50 meV left. The size correction (after Kumagai and Oba) uses a static permittivity of 12 to 20 by axis.", "VASP then ran HSE06 on three of the defect's structures and on the perfect cell, with the atoms held. Those are the states that were stable in r²SCAN or might become so, and the hybrid hasn't tested any other charge. The valence-band top is the perfect cell's highest level, moved by r²SCAN's step from its k-point to the true top, and the gap of 1.6 eV is HSE06's by our DFT code. These values leave out spin–orbit coupling, which hardly changes the ground state's gap.", "Only the nearest neighbours are listed, so longer bonds may be left out.", "The remaining notes are on the crystal's structure and ground state.", "The gap in r²SCAN is typically 20 to 30% too narrow, by our tests."], "caution": "Some of these results are doubtful; see the notes after them.", "structure": {"cell": {"a": 6.298, "b": 3.62, "c": 16.485}, "sites": [["Mg", "4c", 0.2205, 0.25, 0.1681], ["Sn", "4c", 0.2677, 0.25, 0.5037], ["Sn", "4c", 0.3571, 0.25, 0.8326], ["O", "4c", 0.0409, 0.25, 0.2675], ["O", "4c", 0.088, 0.25, 0.0513], ["O", "4c", 0.1771, 0.25, 0.6346]], "relaxed_in": "r²SCAN", "starting_structure": "a calculated one from the Open Quantum Materials Database"}, "values": {"host_band_gap_eV": 1.62, "stable_charges": null, "transition_levels": [{"charges": "+1/-1", "above_valence_band_eV": null, "below_conduction_band_eV": null}]}, "ground_state": {"method": "r²SCAN", "program": "our DFT code", "energy_above_hull_meV_per_atom": 101, "magnetic_order": "none"}, "notes_on_the_results": {"notes": ["The study in r²SCAN has these doubts. At a charge of −1, but for the move of the conduction-band bottom to HSE06's, electrons are bound hardly more deeply than in the perfect crystal, if at all, and may lie on the host. So that charge isn't counted. Whether a charge more negative than +1 is stable isn't known, since that turns on an energy that this method can't give. The hybrid ran only on its structures, so a level beside a charge of −1 isn't settled here either.", "As the Fermi level rises through the gap, the defect's charge seems to go from +1 to −1. (+1/−1) isn't settled, and came out 1.57 eV above the valence-band top and 0.05 eV below the conduction-band bottom. It takes more than one electron at once, but there the charge 0 lies 0.03 eV higher by a hydrogen-like estimate, so near that a negative U isn't shown.", "Counting from the valence-band top, the study from r²SCAN's energies, in the same gap, has (+1/−1) at 1.52 eV. Not all of that study's levels are settled.", "At a charge of +1, it has 5 O at 1.80 to 2.06 Å, where Mg had 5 O at 1.99 to 2.28 Å. At a charge of −1, it has 5 O at 1.80 to 2.01 Å, where Mg had 5 O at 1.99 to 2.28 Å, and one O atom has moved 1.1 Å off its site.", "At a charge of −1 the extra electrons spread widely from each of the search's usual starting structures that settled in PBEsol, whose conduction band lies too low. So four distorted starting structures were relaxed again at a k-point where that band lies 0.27 eV higher. The lowest structure that kept those electrons localised was relaxed in r²SCAN at the usual k-point, and kept them there too."], "on_the_method": {"known_error": "Twenty donors' levels were 0.13 eV from measured ones on average, but the eight deeper than 0.1 eV were 0.3 off and the worst 1.2."}}, "run_times": {"this_property": ["Our DFT code, r²SCAN single point (24 atoms, 30 k-points): 14 s on 4 vCPUs (AMD EPYC).", "Our DFT code, HSE06 single point with band energies (24 atoms, 64 k-points, bands at 1 k-point): 2.7 min on 32 vCPUs (AMD EPYC).", "Our DFT code, r²SCAN single point with band energies (24 atoms, 64 k-points, bands at 4 k-points): 30 s on 4 vCPUs (AMD EPYC).", "Our DFT code, r²SCAN DFPT Γ-point phonons, permittivity and Born charges with their ground state (24 atoms, 48 k-points, 231-point k-mesh for the density and further k-points of its own for the field's response): 4.8 min on 16 vCPUs (AMD EPYC).", "pydefect, finite-size charge corrections, 13 runs: 2 to 3 s each on 4 vCPUs, summing to 33 s.", "Its runs, timed or not, include those on the perfect crystal, and the semilocal search for the defect's structures."]}}